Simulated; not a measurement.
{"formula": "Ge3Te2Se", "space_group": "P-3m1", "property": "point defect", "of": {"defect": "Te vacancy"}, "method": {"name": "r²SCAN+rVV10 supercell at one k-point, searched from several starting structures in PBEsol, corrected for its size, and set against HSE06's band edges", "program": "VASP 6.6.1, with our DFT code for the band edges and the permittivity, and pydefect 0.10.1 for the correction", "known_error": "Seven anion vacancies' levels were 0.6 eV from measured ones on average; formation energies were 0.5 eV off for Schottky and Frenkel pairs, nearly all in halides, and a like calculation of neutral oxygen vacancies was 0.8 eV off."}, "notes": ["The remaining notes are on the crystal's structure and ground state.", "With spin–orbit coupling a gap in r²SCAN+rVV10 is usually too narrow, so it needn't be nearer the real one than the gap without."], "caution": "Some of these results are doubtful; see the notes after them.", "values": {"host_band_gap_eV": 0.42, "stable_charges": [2, 0], "further_charges_may_be_stable": true, "transition_levels": [{"charges": "+2/0", "above_valence_band_eV": 0.09, "below_conduction_band_eV": 0.34}], "formation_energy_with_fermi_level_at_valence_band_top_eV": {"+2": 2.43, "0": 2.6}, "formation_energy_with_fermi_level_in_mid_gap_eV": 2.6, "growth_for_these_energies": {"favours_the_defect": "most", "chemical_potentials_from_elements_at_0_K_eV": {"Te": -0.14}, "in_equilibrium_with": ["the phases into which the crystal would decompose, in its place", "elemental Ge", "solid GeTe from Alexandria"]}, "opposite_growth": {"chemical_potentials_from_elements_at_0_K_eV": {"Te": -0.07}, "in_equilibrium_with": ["the phases into which the crystal would decompose, in its place", "solid GeSe from Alexandria", "solid GeTe from Alexandria", "solid GeSe₂ from the Materials Project"], "adds_to_formation_energy_eV": 0.06}}, "structure": {"cell": {"a": 4.118, "c": 10.044}, "sites": [["Ge", "1a", 0, 0, 0], ["Ge", "2d", "1/3", "2/3", 0.3473], ["Te", "2d", "1/3", "2/3", 0.8261], ["Se", "1b", 0, 0, 0.5]], "relaxed_in": "r²SCAN+rVV10", "starting_structure": "a calculated one from the Materials Project"}, "ground_state": {"method": "r²SCAN+rVV10", "program": "our DFT code", "energy_above_hull_meV_per_atom": 64, "magnetic_order": "none"}, "notes_on_the_results": {"notes": ["Charges from +2 to 0 were calculated, in a supercell of 54 atoms whose images lie 12.3 Å apart. There, at one mean-value k-point, away from Γ, VASP relaxed seven defect structures with PBEsol, and then, with r²SCAN+rVV10, the best at each charge that the defect held. A relaxation stops, often at its first step in the second functional, once it is predicted to gain under 4 meV more in the first or 8 meV in the second, and that gain is counted. One that runs out of steps may have up to 50 meV left. The size correction (after Kumagai and Oba) uses a static permittivity taken as over 200. In our DFT code's perturbation theory with r²SCAN a polar vibration is imaginary, at 117i cm⁻¹, perhaps only for want of k-points, and that vibration is taken as real and very soft. That functional gives this crystal a direct gap of only 0.15 eV, so the permittivity is a rough one, from a coarse k-mesh that avoids the points of high symmetry.", "Aligned by the mean electrostatic potential, HSE06's valence-band top lies 0.10 eV below r²SCAN+rVV10's, and its conduction-band bottom 0.16 eV above r²SCAN+rVV10's, whose gap is 0.16 eV with the supercell's settings. Spin–orbit coupling is left out, and may narrow that gap by up to a few tenths of an eV. Unless it is said below, a deep level stays put while those edges move, so its depth changes by that edge's shift.", "The level (+2/0) takes more than one electron at once, and there the charge +1 lies at most 0.08 eV higher (which is what a free hole adds to the charge of 0), so the size of any negative U isn't known.", "At a charge of +2, its 6 nearest Ge (at first 2.95 Å away) move about 0.2 Å outwards. At a charge of 0, its 6 nearest Ge (at first 2.95 Å away) move by up to 0.2 Å outwards and 0.6 Å inwards.", "These energies put the crystal 64 meV per atom above its competing phases of other formulas, so it is taken as level with them, which narrows the chemical potentials' range or fixes them.", "No run was made at a negative charge, since the search stops where PBEsol shows no level of the defect's own for more electrons, so such a state isn't ruled out. That near the valence-band top, and at so high a charge, (+2/0) may not lie in the gap at all, given the error of the correction for the cell's size.", "No growth is in equilibrium with so unstable a crystal. Its own atoms' chemical potentials are on average 0.06 eV higher than those that are used, and one element's may be many times that, which would shift the formation energies, but not the levels.", "The level (+2/0) lies inside r²SCAN's own valence band, and would leave the gap if it moved with that edge to HSE06's.", "The remaining notes are on the crystal's structure and ground state.", "Another structure of this formula, one from OQMD in space group P3m1, lies 19 meV per atom below the crystal.", "In r²SCAN+rVV10, a gap as narrow as this crystal's is often half the real one, or less."]}, "run_times": {"this_property": ["Our DFT code, r²SCAN single point, 2 runs (6 atoms): 5 s (72 k-points) and 6 s (243 k-points) on 4 vCPUs.", "Our DFT code, r²SCAN single point with band energies, 4 runs (6 atoms, 144 k-points): from 5 s (bands at 4 k-points) to 11 s (bands at 112 k-points) on 4 vCPUs, summing to 30 s.", "Our DFT code, HSE06 single point with band energies, 2 runs (6 atoms, 144 k-points): 52 s (bands at 3 k-points) and 2.4 min (bands at 8 k-points) on 16 vCPUs.", "Our DFT code, r²SCAN DFPT permittivity and Born charges with their ground state (6 atoms, 81 k-points): 4.1 min on 4 vCPUs (Intel Xeon 6975P-C).", "Our DFT code, r²SCAN DFPT Γ-point phonons with their ground state (6 atoms, 81 k-points): 5.7 min on 4 vCPUs (Intel Xeon 6975P-C).", "pydefect, finite-size charge corrections, 6 runs: 2 s each on 4 vCPUs, summing to 12 s.", "Its runs, timed or not, include those on the perfect crystal, and any on an element, but not those behind its hull of competing phases."]}}